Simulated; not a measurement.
{"formula": "Cs4PbBr6", "space_group": "R-3c", "property": "the optical frequencies, with the atoms that move in each", "method": {"name": "lattice dynamics at Γ, starting from the crystal as relaxed in vdW-DF2", "program": "VASP 6.6.1", "run_in": "vdW-DF2", "as_run": ["VASP calculated the vibrations at Γ from displacements in vdW-DF2, for the relaxed crystal."], "in_general": "The harmonic frequencies at the zone centre of the primitive cell are calculated in the ground state's own method and magnetic order, for a metal or an insulator. They leave out the longitudinal shift, anharmonicity and the rest of the zone, so they can't show that a crystal is stable. Against 15 or more crystals' measurements, r²SCAN's and HSE06's highest frequency was typically 2 or 3% off, more if soft. Our DFT code gives the force constants, or VASP the forces on displaced atoms, from which our own scripts take them. The scripts impose the crystal's symmetry and the acoustic sum rule, and find the modes."}, "notes": ["VASP calculated the vibrations at Γ from displacements in vdW-DF2, for the relaxed crystal."], "caution": "Some of these results are doubtful; see the notes after them.", "structure": {"cell": {"a": 14.044, "c": 17.705}, "sites": [["Cs", "6a", 0, 0, 0.25], ["Cs", "18e", 0.3766, 0, 0.25], ["Pb", "6b", 0, 0, 0], ["Br", "36f", 0.0307, 0.1956, 0.3969]], "relaxed_in": "vdW-DF2", "starting_structure": "a measured one from the Crystallography Open Database"}, "values": {"lowest_optical_vibration_at_Γ_in_cm⁻¹": 19, "highest_vibration_at_Γ_without_the_longitudinal_shift_in_cm⁻¹": 116}, "notes_on_the_results": {"notes": ["Optical vibrations at Γ in cm⁻¹, each with the element that has the largest share of its kinetic energy: 19 (×2, 66% Cs), 33 (×2, 42% Pb), 36 (38% Pb), 36 (82% Cs), 37 (×2, 64% Cs), 37 (52% Cs), 40 (×2, 83% Cs), 40 (78% Cs), 43 (57% Br), 43 (×2, 91% Cs), 46 (57% Br), 47 (×2, 73% Cs), 47 (×2, 52% Cs), 51 (54% Cs), 53 (52% Br), 53 (60% Br), 56 (×2, 48% Cs), 56 (×2, 84% Cs), 58 (83% Br), 60 (×2, 83% Br), 62 (62% Cs), 63 (×2, 86% Br), 64 (63% Br), 67 (×2, 57% Br), 68 (×2, 65% Br), 70 (86% Cs), 71 (×2, 85% Br), 73 (×2, 95% Br), 80 (×2, 67% Br), 81 (57% Br), 81 (×2, 76% Br), 82 (99% Br), 83 (×2, 53% Br), 85 (88% Br), 92 (64% Br), 92 (53% Cs), 94 (49% Cs), 95 (×2, 98% Br), 99 (×2, 63% Br), 101 (×2, 97% Br), 113 (99% Br), 116 (100% Br). In a polar crystal these are the transverse frequencies.", "The lowest frequency is too near zero to tell whether the crystal would distort, since for such a vibration a real one under 20 cm⁻¹ can't be told from an imaginary one.", "Each element's frequency in cm⁻¹, if one of its atoms moved in every primitive cell, all in step, with the other atoms held, as a root mean square over sites and directions: Cs 54, Pb 65 and Br 74. The root mean square of all the frequencies at Γ, with the three acoustic ones as zero, is 67 cm⁻¹."], "on_the_method": {"caveats": ["The lowest frequency is too near zero to tell whether the crystal would distort, since for such a vibration a real one under 20 cm⁻¹ can't be told from an imaginary one."]}}, "run_times": {"this_calculation": ["VASP, vdW-DF2 forces in one displaced cell for Γ phonons, 11 runs (22 atoms, 3×3×3 k-mesh): 8.0 to 15 min each on 16 vCPUs, summing to 1.9 h."]}}